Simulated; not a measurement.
{"formula": "Ag2Au3Ga2", "space_group": "C2/m", "property": "optical response and colour of a metal", "method": {"name": "r²SCAN", "program": "dft", "known_error": "In our tests on 21 metals, its reflectance near 633 nm missed the measured one by 4 percentage points in the median, but by 19 to 28 in copper, TiN and AuAl₂, and in an earlier test by 38 in VN."}, "notes": ["The spectrum is that of independent particles, without local fields or spin–orbit coupling. The free electrons' damping isn't calculated, but taken as 0.1 eV. The transitions between bands are smeared by 0.1 eV, and their lifetimes, which would smooth peaks and dips, are left out.", "A reflectance is a flat surface's at normal incidence, and the colour is that of its mirror reflection in daylight. They and ε are means over polarisations. The film is free-standing and has that mean ε, and the sunlight is AM1.5G. The sphere is far smaller than the wavelength, and a value for a range is a mean over photon energy.", "r²SCAN puts the filled d bands of Ag and Au too high, so any transitions from them begin too low, in a true metal by some tenths of an eV.", "The lowest plasmon is taken as the first energy at which ε₁ rises through zero with an ε₂ under 2, or under 5 if that zero is sharp. The strongest peak of energy loss can lie far higher. Over 8 eV ε₁ often grazes zero, so the plasmon can be many eV wide, and another zero could have counted. Its energy hasn't been tested against measurement."], "values": {"unscreened_plasma_energy_of_free_electrons_eV": 6.52, "least_unscreened_plasma_energy_over_polarisations_eV": 6.01, "polarisation_of_plasmon_and_onset": "in the direction in which the crystal conducts best", "lowest_plasmon_eV": 11.12, "interband_onset_eV": null, "reflectance_percent": {"450 nm": 69, "550 nm": 73, "633 nm": 76, "650 nm": 76}, "permittivity_at_633_nm": {"ε1": -20, "ε2": 19}, "interband_ε2": {"0.5 eV": 67, "0.75 eV": 54, "1 eV": 47, "1.25 eV": 39, "1.5 eV": 31, "2 eV": 18, "3 eV": 7.9, "5 eV": 4.3}, "plasmonic_quality_−ε1/ε2_at_633_nm": 1.0, "colour_CIELAB": {"L*": 89, "a*": 0, "b*": 4, "C*": 4}, "sunlight_absorbed_by_an_opaque_piece_percent": 25, "daylight_through_a_10_nm_film_percent": 23, "width_of_hyperbolic_range_eV": 0.0, "absorption_of_a_small_sphere_in_water_um2_per_um3": {"400 to 700 nm": 16, "700 to 1350 nm": 2.9}, "mean_interband_ε2_from_800_to_2500_nm": 47}, "structure": {"cell": {"a": 12.395, "b": 3.106, "c": 7.19, "beta": 118.27}, "sites": [["Ag", "4i", 0.3567, 0, 0.1735], ["Au", "2a", 0, 0, 0], ["Au", "4i", 0.0945, 0, 0.4452], ["Ga", "4i", 0.3128, 0, 0.7516]], "relaxed_in": "r²SCAN", "starting_structure": "a calculated one from the Alexandria database"}, "ground_state": {"method": "r²SCAN", "program": "dft", "energy_above_hull_meV_per_atom": 50, "magnetic_order": "none"}, "notes_on_the_results": {"notes": ["The free electrons' plasma energy is 6.52 eV (7.4 perpendicular to the bc plane, 6.0 along c and 6.0 along b). The plasmon is given for light polarised in the direction in which the crystal conducts best. With the transitions between bands, the lowest plasmon lies at 11.12 eV, where that polarisation's ε₁ rises through zero and ε₂, with the free electrons' part, is 1.9.", "For light polarised in the direction in which the crystal conducts best, the ε₂ of the transitions between bands is already over 1 at 0.3 eV, the lowest energy that is looked at, so no onset is given. A clear window, in which it stays under 1 just above the plasmon, is looked for only where the plasmon lies under 5 eV.", "At 633 nm, depending on the polarisation, the reflectance runs from 74 to 78%, a contrast of 4 points.", "The absorption of a small sphere of it in water has no strong, clear peak between 0.5 and 5 eV, but rises to 103 μm² per μm³ by 5 eV. The sphere's plasmon needs ε₁ near −3.5 and a small ε₂."]}, "run_times": {"this_property": ["r²SCAN single point with independent-particle optics (7 atoms, 540 k-points, 99 bands, k·p interpolation between the k-points): 1.9 min on 4 vCPUs (AMD EPYC)."]}}